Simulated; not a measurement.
{"series": "H₂O splitting across Al–O in amorphous films", "what_changes": "the film", "about": "These values are gathered from the members' own records, and the series may have further members that aren't given here. A pair of members is compared in the methods that have both. The methods disagree on it if two put it in opposite orders, each by more than any stated margin, and it's otherwise too close to tell if one is within that margin. Signs are counted likewise. A percentage is null where the mean size is within the margin. Agreement between methods doesn't show that they're right.", "quantities": [{"quantity": "the lowest top over the free gas, in eV", "methods_and_checks": ["Plane-wave PAW DFT in VASP 6.6.1, at Γ, in periodic amorphous cells with no surface, which a learned potential quenched or annealed and DFT relaxed. The learned potential PET-MAD searched the bonds, and r²SCAN+rVV10 repeated a few. The other methods are single points at its structures. A molecule H–Y splits across a bond M–X, to give M–Y and X–H. It reacts, with no second one to help it, and energies have no zero-point term. A top is a path's highest saddle, and its barrier counts from the lowest minimum found before it, inside the film. A lowest value is among the few bonds that DFT repeated, and a typical one is a mean over about three near the potential's median. Energies over the free gas include the strain of making room in a cell of fixed volume, which a surface would spare, and which can outweigh the bonds' own energies in a dense film or for a large molecule. At a metal, Y usually ends among several cations, of which M is only one and needn't be the nearest, so a film's different bonds can give much the same products. In a silicate X may have no second Si, so that the reaction there cuts no bridge between two Si. These reactions missed our thin check against measurements: the lowest energies of reaction were about 1.1 eV (530%) too low, the measured ones lay between our lowest and typical ones, and one of three orders was wrong. In small molecules all four functionals put such tops about 0.2 eV (15%) under CCSD(T)'s, so their agreement doesn't bound the error. A typical value is also unsure by about 0.2 eV (11 to 27%), from the choice of bonds. In films with a metal, a harder search moved values by up to 0.4 eV (about half their size), and a large molecule's typical ones by far more."], "members": [{"member": "amorphous Al₂O₃", "note": "With the gas taken from the path's start, the film relaxes to a form 0.32 eV over its first, so energies over the bare film may be too high by as much, and the barrier off by as much.", "r²SCAN+rVV10": -0.94, "r²SCAN": -0.67, "rev-vdW-DF2": -0.78, "PBE0-D3(BJ)": -0.88}, {"member": "amorphous Al₂SiO₅", "note": "The path's own end is only 0.01 eV under its top, so the way on to the products' lowest form may pass higher.", "r²SCAN+rVV10": -1.19, "r²SCAN": -0.99, "rev-vdW-DF2": -0.96, "PBE0-D3(BJ)": -1.13}, {"member": "amorphous Al₃O₃N", "note": "Of the 6 bonds studied, the molecule splits at another bond first at 1 and falls apart from a start with the bond already open at 1. The lowest start from which it falls apart lies about 1.7 eV over the free gas, in r²SCAN+rVV10. The path's own end is only 0.02 eV under its top, so the way on to the products' lowest form may pass higher.", "r²SCAN+rVV10": 0.02, "r²SCAN": 0.27, "rev-vdW-DF2": 0.28, "PBE0-D3(BJ)": 0.04}, {"member": "amorphous HfAl₂O₅", "note": "Of the 5 bonds studied, the molecule falls apart with no barrier once it's put there at 1 and falls apart from a start with the bond already open at 1. The lowest start from which it falls apart lies about 0.1 eV under the free gas, in r²SCAN+rVV10."}, {"member": "amorphous LaAlO₃", "note": "By the potential, the molecule splits at another bond first at 4 of 24 random bonds, so it may have easier ways to react. M and X stay bonded. It isn't known whether the film goes back to what it was once the gas is taken away.", "r²SCAN+rVV10": -0.33, "r²SCAN": -0.11, "rev-vdW-DF2": -0.08, "PBE0-D3(BJ)": -0.39}, {"member": "amorphous MgAl₂O₄", "note": "Of the 6 bonds studied, the molecule falls apart with no barrier once it's put there at 1 and falls apart from a start with the bond already open at 1. The lowest start from which it falls apart lies about 0.1 eV over the free gas, in r²SCAN+rVV10.", "r²SCAN+rVV10": -0.17, "r²SCAN": 0.08, "rev-vdW-DF2": 0.0, "PBE0-D3(BJ)": -0.08}, {"member": "amorphous Zr₂Al₂O₇", "note": "Of the 6 bonds studied, the molecule falls apart with no barrier once it's put there at 2. The lowest start with no barrier lies about 0.1 eV over the free gas, in r²SCAN+rVV10."}], "agreement": {"margin": 0.1, "all methods": {"on_each_member's_sign": {"agree": 2, "disagree": 0, "too_close_to_tell": 3}, "on_each_pair's_order": {"agree": 9, "disagree": 0, "too_close_to_tell": 1}}, "r²SCAN against r²SCAN+rVV10": {"on_each_member's_sign": {"agree": 3, "disagree": 0, "too_close_to_tell": 2}, "on_each_pair's_order": {"agree": 10, "disagree": 0}, "mean_difference": 0.238, "mean_absolute_difference_as_percent_of_the_mean_size": 44.9, "mean_absolute_difference_in_changes_between_members_as_percent_of_their_mean_size": 5.3}, "rev-vdW-DF2 against r²SCAN+rVV10": {"on_each_member's_sign": {"agree": 2, "disagree": 0, "too_close_to_tell": 3}, "on_each_pair's_order": {"agree": 9, "disagree": 0, "too_close_to_tell": 1}, "mean_difference": 0.214, "mean_absolute_difference_as_percent_of_the_mean_size": 40.4, "mean_absolute_difference_in_changes_between_members_as_percent_of_their_mean_size": 8.8}, "PBE0-D3(BJ) against r²SCAN+rVV10": {"on_each_member's_sign": {"agree": 3, "disagree": 0, "too_close_to_tell": 2}, "on_each_pair's_order": {"agree": 10, "disagree": 0}, "mean_difference": 0.034, "mean_absolute_difference_as_percent_of_the_mean_size": 10.9, "mean_absolute_difference_in_changes_between_members_as_percent_of_their_mean_size": 10.7}}}, {"quantity": "the barrier at the bond with the lowest top, in eV", "methods_and_checks": ["Plane-wave PAW DFT in VASP 6.6.1, at Γ, in periodic amorphous cells with no surface, which a learned potential quenched or annealed and DFT relaxed. The learned potential PET-MAD searched the bonds, and r²SCAN+rVV10 repeated a few. The other methods are single points at its structures. A molecule H–Y splits across a bond M–X, to give M–Y and X–H. It reacts, with no second one to help it, and energies have no zero-point term. A top is a path's highest saddle, and its barrier counts from the lowest minimum found before it, inside the film. A lowest value is among the few bonds that DFT repeated, and a typical one is a mean over about three near the potential's median. Energies over the free gas include the strain of making room in a cell of fixed volume, which a surface would spare, and which can outweigh the bonds' own energies in a dense film or for a large molecule. At a metal, Y usually ends among several cations, of which M is only one and needn't be the nearest, so a film's different bonds can give much the same products. In a silicate X may have no second Si, so that the reaction there cuts no bridge between two Si. These reactions missed our thin check against measurements: the lowest energies of reaction were about 1.1 eV (530%) too low, the measured ones lay between our lowest and typical ones, and one of three orders was wrong. In small molecules all four functionals put such tops about 0.2 eV (15%) under CCSD(T)'s, so their agreement doesn't bound the error. A typical value is also unsure by about 0.2 eV (11 to 27%), from the choice of bonds. In films with a metal, a harder search moved values by up to 0.4 eV (about half their size), and a large molecule's typical ones by far more."], "members": [{"member": "amorphous Al₂O₃", "note": "With the gas taken from the path's start, the film relaxes to a form 0.32 eV over its first, so energies over the bare film may be too high by as much, and the barrier off by as much.", "r²SCAN+rVV10": 0.28, "r²SCAN": 0.3, "rev-vdW-DF2": 0.19, "PBE0-D3(BJ)": 0.31}, {"member": "amorphous Al₂SiO₅", "note": "The path's own end is only 0.01 eV under its top, so the way on to the products' lowest form may pass higher.", "r²SCAN+rVV10": 0.55, "r²SCAN": 0.53, "rev-vdW-DF2": 0.64, "PBE0-D3(BJ)": 0.5}, {"member": "amorphous Al₃O₃N", "note": "Of the 6 bonds studied, the molecule splits at another bond first at 1 and falls apart from a start with the bond already open at 1. The path's own end is only 0.02 eV under its top, so the way on to the products' lowest form may pass higher.", "r²SCAN+rVV10": 0.19, "r²SCAN": 0.17, "rev-vdW-DF2": 0.19, "PBE0-D3(BJ)": 0.16}, {"member": "amorphous HfAl₂O₅", "note": "Of the 5 bonds studied, the molecule falls apart with no barrier once it's put there at 1 and falls apart from a start with the bond already open at 1."}, {"member": "amorphous LaAlO₃", "note": "By the potential, the molecule splits at another bond first at 4 of 24 random bonds, so it may have easier ways to react. M and X stay bonded. It isn't known whether the film goes back to what it was once the gas is taken away.", "r²SCAN+rVV10": 0.05, "r²SCAN": 0.05, "rev-vdW-DF2": 0.04, "PBE0-D3(BJ)": 0.08}, {"member": "amorphous MgAl₂O₄", "note": "Of the 6 bonds studied, the molecule falls apart with no barrier once it's put there at 1 and falls apart from a start with the bond already open at 1.", "r²SCAN+rVV10": 0.52, "r²SCAN": 0.52, "rev-vdW-DF2": 0.61, "PBE0-D3(BJ)": 0.53}, {"member": "amorphous Zr₂Al₂O₇", "note": "Of the 6 bonds studied, the molecule falls apart with no barrier once it's put there at 2."}], "agreement": {"margin": 0.1, "all methods": {"on_each_member's_sign": {"agree": 4, "disagree": 0, "too_close_to_tell": 1}, "on_each_pair's_order": {"agree": 7, "disagree": 0, "too_close_to_tell": 3}}, "r²SCAN against r²SCAN+rVV10": {"on_each_member's_sign": {"agree": 4, "disagree": 0, "too_close_to_tell": 1}, "on_each_pair's_order": {"agree": 8, "disagree": 0, "too_close_to_tell": 2}, "mean_difference": -0.004, "mean_absolute_difference_as_percent_of_the_mean_size": 3.8, "mean_absolute_difference_in_changes_between_members_as_percent_of_their_mean_size": 7.5}, "rev-vdW-DF2 against r²SCAN+rVV10": {"on_each_member's_sign": {"agree": 4, "disagree": 0, "too_close_to_tell": 1}, "on_each_pair's_order": {"agree": 8, "disagree": 0, "too_close_to_tell": 2}, "mean_difference": 0.016, "mean_absolute_difference_as_percent_of_the_mean_size": 17.6, "mean_absolute_difference_in_changes_between_members_as_percent_of_their_mean_size": 34.6}, "PBE0-D3(BJ) against r²SCAN+rVV10": {"on_each_member's_sign": {"agree": 4, "disagree": 0, "too_close_to_tell": 1}, "on_each_pair's_order": {"agree": 7, "disagree": 0, "too_close_to_tell": 3}, "mean_difference": -0.002, "mean_absolute_difference_as_percent_of_the_mean_size": 9.4, "mean_absolute_difference_in_changes_between_members_as_percent_of_their_mean_size": 16.5}}}, {"quantity": "the lowest energy of reaction, in eV", "methods_and_checks": ["Plane-wave PAW DFT in VASP 6.6.1, at Γ, in periodic amorphous cells with no surface, which a learned potential quenched or annealed and DFT relaxed. The learned potential PET-MAD searched the bonds, and r²SCAN+rVV10 repeated a few. The other methods are single points at its structures. A molecule H–Y splits across a bond M–X, to give M–Y and X–H. It reacts, with no second one to help it, and energies have no zero-point term. A top is a path's highest saddle, and its barrier counts from the lowest minimum found before it, inside the film. A lowest value is among the few bonds that DFT repeated, and a typical one is a mean over about three near the potential's median. Energies over the free gas include the strain of making room in a cell of fixed volume, which a surface would spare, and which can outweigh the bonds' own energies in a dense film or for a large molecule. At a metal, Y usually ends among several cations, of which M is only one and needn't be the nearest, so a film's different bonds can give much the same products. In a silicate X may have no second Si, so that the reaction there cuts no bridge between two Si. These reactions missed our thin check against measurements: the lowest energies of reaction were about 1.1 eV (530%) too low, the measured ones lay between our lowest and typical ones, and one of three orders was wrong. In small molecules all four functionals put such tops about 0.2 eV (15%) under CCSD(T)'s, so their agreement doesn't bound the error. A typical value is also unsure by about 0.2 eV (11 to 27%), from the choice of bonds. In films with a metal, a harder search moved values by up to 0.4 eV (about half their size), and a large molecule's typical ones by far more."], "members": [{"member": "amorphous Al₂O₃", "note": "M and X stay bonded. With the gas taken from the path's start, the film relaxes to a form 0.33 eV over its first, so energies over the bare film may be too high by as much, and the barrier off by as much.", "r²SCAN+rVV10": -1.0, "r²SCAN": -0.78, "rev-vdW-DF2": -0.57, "PBE0-D3(BJ)": -1.01}, {"member": "amorphous Al₂SiO₅", "note": "M and X stay bonded.", "r²SCAN+rVV10": -1.88, "r²SCAN": -1.63, "rev-vdW-DF2": -1.64, "PBE0-D3(BJ)": -1.74}, {"member": "amorphous Al₃O₃N", "r²SCAN+rVV10": -1.03, "r²SCAN": -0.79, "rev-vdW-DF2": -0.65, "PBE0-D3(BJ)": -1.05}, {"member": "amorphous HfAl₂O₅", "note": "M and X stay bonded.", "r²SCAN+rVV10": -1.3, "r²SCAN": -1.02, "rev-vdW-DF2": -1.04, "PBE0-D3(BJ)": -1.17}, {"member": "amorphous LaAlO₃", "note": "M and X stay bonded. It isn't known whether the film goes back to what it was once the gas is taken away.", "r²SCAN+rVV10": -1.64, "r²SCAN": -1.41, "rev-vdW-DF2": -1.32, "PBE0-D3(BJ)": -1.66}, {"member": "amorphous MgAl₂O₄", "note": "M and X stay bonded. With the gas taken from the path's start, the film relaxes to a form 0.42 eV over its first, so energies over the bare film may be too high by as much.", "r²SCAN+rVV10": -1.25, "r²SCAN": -1.02, "rev-vdW-DF2": -0.92, "PBE0-D3(BJ)": -1.25}, {"member": "amorphous Zr₂Al₂O₇", "note": "M and X stay bonded.", "r²SCAN+rVV10": -0.86, "r²SCAN": -0.6, "rev-vdW-DF2": -0.53, "PBE0-D3(BJ)": -0.94}], "agreement": {"margin": 0.1, "all methods": {"on_each_member's_sign": {"agree": 7, "disagree": 0}, "on_each_pair's_order": {"agree": 17, "disagree": 0, "too_close_to_tell": 4}}, "r²SCAN against r²SCAN+rVV10": {"on_each_member's_sign": {"agree": 7, "disagree": 0}, "on_each_pair's_order": {"agree": 19, "disagree": 0, "too_close_to_tell": 2}, "mean_difference": 0.244, "mean_absolute_difference_as_percent_of_the_mean_size": 19.1, "mean_absolute_difference_in_changes_between_members_as_percent_of_their_mean_size": 5.6}, "rev-vdW-DF2 against r²SCAN+rVV10": {"on_each_member's_sign": {"agree": 7, "disagree": 0}, "on_each_pair's_order": {"agree": 18, "disagree": 0, "too_close_to_tell": 3}, "mean_difference": 0.327, "mean_absolute_difference_as_percent_of_the_mean_size": 25.6, "mean_absolute_difference_in_changes_between_members_as_percent_of_their_mean_size": 17.8}, "PBE0-D3(BJ) against r²SCAN+rVV10": {"on_each_member's_sign": {"agree": 7, "disagree": 0}, "on_each_pair's_order": {"agree": 17, "disagree": 0, "too_close_to_tell": 4}, "mean_difference": 0.02, "mean_absolute_difference_as_percent_of_the_mean_size": 4.5, "mean_absolute_difference_in_changes_between_members_as_percent_of_their_mean_size": 21.3}}}, {"quantity": "a typical top over the free gas, in eV", "methods_and_checks": ["Plane-wave PAW DFT in VASP 6.6.1, at Γ, in periodic amorphous cells with no surface, which a learned potential quenched or annealed and DFT relaxed. The learned potential PET-MAD searched the bonds, and r²SCAN+rVV10 repeated a few. The other methods are single points at its structures. A molecule H–Y splits across a bond M–X, to give M–Y and X–H. It reacts, with no second one to help it, and energies have no zero-point term. A top is a path's highest saddle, and its barrier counts from the lowest minimum found before it, inside the film. A lowest value is among the few bonds that DFT repeated, and a typical one is a mean over about three near the potential's median. Energies over the free gas include the strain of making room in a cell of fixed volume, which a surface would spare, and which can outweigh the bonds' own energies in a dense film or for a large molecule. At a metal, Y usually ends among several cations, of which M is only one and needn't be the nearest, so a film's different bonds can give much the same products. In a silicate X may have no second Si, so that the reaction there cuts no bridge between two Si. These reactions missed our thin check against measurements: the lowest energies of reaction were about 1.1 eV (530%) too low, the measured ones lay between our lowest and typical ones, and one of three orders was wrong. In small molecules all four functionals put such tops about 0.2 eV (15%) under CCSD(T)'s, so their agreement doesn't bound the error. A typical value is also unsure by about 0.2 eV (11 to 27%), from the choice of bonds. In films with a metal, a harder search moved values by up to 0.4 eV (about half their size), and a large molecule's typical ones by far more."], "members": [{"member": "amorphous Al₂O₃", "note": "It's over 3 bonds. The potential found a path of this reaction's own at only 15 of 24 random bonds. M and X stay bonded at 2 of them. A doubt at one of them: With the gas taken from the path's start, the film relaxes to a form 0.18 eV over its first, so energies over the bare film may be too high by as much, and the barrier off by as much. A doubt at one of them: The path's own end is only 0.01 eV under its top, so the way on to the products' lowest form may pass higher.", "r²SCAN+rVV10": 1.93, "r²SCAN": 2.17, "rev-vdW-DF2": 2.26, "PBE0-D3(BJ)": 1.91}, {"member": "amorphous Al₂SiO₅", "note": "It's over 3 bonds. M and X stay bonded at 2 of them.", "r²SCAN+rVV10": 1.63, "r²SCAN": 1.88, "rev-vdW-DF2": 1.78, "PBE0-D3(BJ)": 1.73}, {"member": "amorphous Al₃O₃N", "note": "It's over 2 bonds. The potential found a path of this reaction's own at only 13 of 24 random bonds. Of the 3 typical bonds studied, the molecule falls apart from a start with the bond already open at 1. M and X stay bonded at 2 of them. A doubt at one of them: With the gas taken from the path's start, the film relaxes to a form 0.52 eV over its first, so energies over the bare film may be too high by as much, and the barrier off by as much.", "r²SCAN+rVV10": 1.57, "r²SCAN": 1.82, "rev-vdW-DF2": 1.73, "PBE0-D3(BJ)": 1.57}, {"member": "amorphous HfAl₂O₅", "note": "It's over 2 bonds. The potential found a path of this reaction's own at only 13 of 24 random bonds. Of the 3 typical bonds studied, the molecule falls apart from a start with the bond already open at 1. M and X stay bonded at 2 of them. A doubt at one of them: The path's own end is only 0.00 eV under its top, so the way on to the products' lowest form may pass higher. A doubt at one of them: With the gas taken from the path's start, the film relaxes to a form 1.27 eV over its first, so energies over the bare film may be too high by as much, and the barrier off by as much.", "r²SCAN+rVV10": 1.26, "r²SCAN": 1.56, "rev-vdW-DF2": 1.34, "PBE0-D3(BJ)": 1.4}, {"member": "amorphous LaAlO₃", "note": "It's over 3 bonds. The potential found a path of this reaction's own at only 9 of 24 random bonds. M and X stay bonded at 1 of them.", "r²SCAN+rVV10": 1.07, "r²SCAN": 1.33, "rev-vdW-DF2": 1.21, "PBE0-D3(BJ)": 1.13}, {"member": "amorphous MgAl₂O₄", "note": "It's over 2 bonds. The potential found a path of this reaction's own at only 14 of 24 random bonds. Of the 3 typical bonds studied, the molecule falls apart from a start with the bond already open at 1. M and X stay bonded at 1 of them. A doubt at one of them: The path's own end is only 0.00 eV under its top, so the way on to the products' lowest form may pass higher.", "r²SCAN+rVV10": 1.7, "r²SCAN": 1.96, "rev-vdW-DF2": 1.83, "PBE0-D3(BJ)": 1.72}, {"member": "amorphous Zr₂Al₂O₇", "note": "It's over 3 bonds. The potential found a path of this reaction's own at only 12 of 24 random bonds. M and X stay bonded at 2 of them. A doubt at one of them: The path's own end is only 0.16 eV under its top, so the way on to the products' lowest form may pass higher. A doubt at one of them: The path's own end is only 0.19 eV under its top, so the way on to the products' lowest form may pass higher.", "r²SCAN+rVV10": 1.27, "r²SCAN": 1.55, "rev-vdW-DF2": 1.49, "PBE0-D3(BJ)": 1.29}], "agreement": {"margin": 0.1, "all methods": {"on_each_member's_sign": {"agree": 7, "disagree": 0}, "on_each_pair's_order": {"agree": 17, "disagree": 1, "too_close_to_tell": 3}}, "r²SCAN against r²SCAN+rVV10": {"on_each_member's_sign": {"agree": 7, "disagree": 0}, "on_each_pair's_order": {"agree": 18, "disagree": 0, "too_close_to_tell": 3}, "mean_difference": 0.263, "mean_absolute_difference_as_percent_of_the_mean_size": 17.6, "mean_absolute_difference_in_changes_between_members_as_percent_of_their_mean_size": 6.5}, "rev-vdW-DF2 against r²SCAN+rVV10": {"on_each_member's_sign": {"agree": 7, "disagree": 0}, "on_each_pair's_order": {"agree": 17, "disagree": 0, "too_close_to_tell": 4}, "mean_difference": 0.173, "mean_absolute_difference_as_percent_of_the_mean_size": 11.6, "mean_absolute_difference_in_changes_between_members_as_percent_of_their_mean_size": 24.9}, "PBE0-D3(BJ) against r²SCAN+rVV10": {"on_each_member's_sign": {"agree": 7, "disagree": 0}, "on_each_pair's_order": {"agree": 18, "disagree": 0, "too_close_to_tell": 3}, "mean_difference": 0.0457, "mean_absolute_difference_as_percent_of_the_mean_size": 3.5, "mean_absolute_difference_in_changes_between_members_as_percent_of_their_mean_size": 18.8}}}, {"quantity": "a typical energy of reaction, in eV", "methods_and_checks": ["Plane-wave PAW DFT in VASP 6.6.1, at Γ, in periodic amorphous cells with no surface, which a learned potential quenched or annealed and DFT relaxed. The learned potential PET-MAD searched the bonds, and r²SCAN+rVV10 repeated a few. The other methods are single points at its structures. A molecule H–Y splits across a bond M–X, to give M–Y and X–H. It reacts, with no second one to help it, and energies have no zero-point term. A top is a path's highest saddle, and its barrier counts from the lowest minimum found before it, inside the film. A lowest value is among the few bonds that DFT repeated, and a typical one is a mean over about three near the potential's median. Energies over the free gas include the strain of making room in a cell of fixed volume, which a surface would spare, and which can outweigh the bonds' own energies in a dense film or for a large molecule. At a metal, Y usually ends among several cations, of which M is only one and needn't be the nearest, so a film's different bonds can give much the same products. In a silicate X may have no second Si, so that the reaction there cuts no bridge between two Si. These reactions missed our thin check against measurements: the lowest energies of reaction were about 1.1 eV (530%) too low, the measured ones lay between our lowest and typical ones, and one of three orders was wrong. In small molecules all four functionals put such tops about 0.2 eV (15%) under CCSD(T)'s, so their agreement doesn't bound the error. A typical value is also unsure by about 0.2 eV (11 to 27%), from the choice of bonds. In films with a metal, a harder search moved values by up to 0.4 eV (about half their size), and a large molecule's typical ones by far more."], "members": [{"member": "amorphous Al₂O₃", "note": "It's over 3 bonds. The potential found a path of this reaction's own at only 15 of 24 random bonds. M and X stay bonded at 2 of them. A doubt at one of them: With the gas taken from the path's start, the film relaxes to a form 0.18 eV over its first, so energies over the bare film may be too high by as much, and the barrier off by as much.", "r²SCAN+rVV10": 0.52, "r²SCAN": 0.78, "rev-vdW-DF2": 0.73, "PBE0-D3(BJ)": 0.56}, {"member": "amorphous Al₂SiO₅", "note": "It's over 3 bonds. M and X stay bonded at 2 of them.", "r²SCAN+rVV10": 0.44, "r²SCAN": 0.7, "rev-vdW-DF2": 0.59, "PBE0-D3(BJ)": 0.54}, {"member": "amorphous Al₃O₃N", "note": "It's over 3 bonds. The potential found a path of this reaction's own at only 13 of 24 random bonds. M and X stay bonded at 2 of them. A doubt at one of them: With the gas taken from the path's start, the film relaxes to a form 0.52 eV over its first, so energies over the bare film may be too high by as much, and the barrier off by as much.", "r²SCAN+rVV10": 0.78, "r²SCAN": 1.03, "rev-vdW-DF2": 1.05, "PBE0-D3(BJ)": 0.77}, {"member": "amorphous HfAl₂O₅", "note": "It's over 3 bonds. The potential found a path of this reaction's own at only 13 of 24 random bonds. M and X stay bonded at 2 of them. A doubt at one of them: With the gas taken from the path's start, the film relaxes to a form 1.27 eV over its first, so energies over the bare film may be too high by as much, and the barrier off by as much.", "r²SCAN+rVV10": 0.38, "r²SCAN": 0.66, "rev-vdW-DF2": 0.55, "PBE0-D3(BJ)": 0.48}, {"member": "amorphous LaAlO₃", "note": "It's over 3 bonds. The potential found a path of this reaction's own at only 9 of 24 random bonds. M and X stay bonded at 1 of them.", "r²SCAN+rVV10": 0.31, "r²SCAN": 0.59, "rev-vdW-DF2": 0.43, "PBE0-D3(BJ)": 0.42}, {"member": "amorphous MgAl₂O₄", "note": "It's over 3 bonds. The potential found a path of this reaction's own at only 14 of 24 random bonds. M and X stay bonded at 1 of them. A doubt at one of them: With the gas taken from the path's start, the film relaxes to a form 0.97 eV over its first, so energies over the bare film may be too high by as much.", "r²SCAN+rVV10": 0.28, "r²SCAN": 0.53, "rev-vdW-DF2": 0.5, "PBE0-D3(BJ)": 0.3}, {"member": "amorphous Zr₂Al₂O₇", "note": "It's over 3 bonds. The potential found a path of this reaction's own at only 12 of 24 random bonds. M and X stay bonded at 2 of them.", "r²SCAN+rVV10": 0.62, "r²SCAN": 0.9, "rev-vdW-DF2": 0.87, "PBE0-D3(BJ)": 0.62}], "agreement": {"margin": 0.1, "all methods": {"on_each_member's_sign": {"agree": 7, "disagree": 0}, "on_each_pair's_order": {"agree": 12, "disagree": 0, "too_close_to_tell": 9}}, "r²SCAN against r²SCAN+rVV10": {"on_each_member's_sign": {"agree": 7, "disagree": 0}, "on_each_pair's_order": {"agree": 15, "disagree": 0, "too_close_to_tell": 6}, "mean_difference": 0.266, "mean_absolute_difference_as_percent_of_the_mean_size": 55.9, "mean_absolute_difference_in_changes_between_members_as_percent_of_their_mean_size": 7.5}, "rev-vdW-DF2 against r²SCAN+rVV10": {"on_each_member's_sign": {"agree": 7, "disagree": 0}, "on_each_pair's_order": {"agree": 14, "disagree": 0, "too_close_to_tell": 7}, "mean_difference": 0.199, "mean_absolute_difference_as_percent_of_the_mean_size": 41.7, "mean_absolute_difference_in_changes_between_members_as_percent_of_their_mean_size": 31.0}, "PBE0-D3(BJ) against r²SCAN+rVV10": {"on_each_member's_sign": {"agree": 7, "disagree": 0}, "on_each_pair's_order": {"agree": 13, "disagree": 0, "too_close_to_tell": 8}, "mean_difference": 0.0514, "mean_absolute_difference_as_percent_of_the_mean_size": 11.4, "mean_absolute_difference_in_changes_between_members_as_percent_of_their_mean_size": 28.3}}}]}